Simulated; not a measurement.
{"formula": "CrPO4", "space_group": "P-1", "property": "magnetic ordering temperature, exchange couplings and magnons", "method": {"name": "r²SCAN+U (U = 1 eV on Cr) fit to collinear orders' energies, with a classical Monte Carlo", "program": "The DFT code and UppASD 6.0.2", "known_error": "On oxides and fluorides with a U it was mostly too low, and came within a quarter of the measured ordering temperature for 7 of 9 in our first test but only 1 of 11 in a second, where it gave 0.1 to 2 times the measured one, and it was far too high for a ferromagnetic iodide."}, "notes": ["These values belong to the calculated collinear order, which may well not be the real one, and another order would have others.", "The couplings are from the energies of collinear orders, with the relaxed crystal held. 27 runs were made, in cells of up to 48 atoms. The k-meshes have 16 to 36 points.", "The model leaves out anisotropy, which can hold a collinear order against a small gain.", "The Curie–Weiss temperature is much rougher than an ordering temperature, and can have the wrong sign where couplings compete.", "A coupling's neighbours are the number of such pairs that an atom of its first site has, on average.", "With the same couplings, quantum spins S would have mean-field and Curie–Weiss temperatures (S + 1)/S times as large as these classical ones.", "With a U the couplings and magnons may still be too strong. Classical spins order too low, which can hide that in the temperature.", "An element's sites are numbered as they come in the structure.", "The remaining notes are on the crystal's structure and ground state.", "In our tests on oxides, the gap in r²SCAN with a U missed measured ones by 0.5 eV on average, and was about as often too wide as too narrow.", "r²SCAN+U can choose the wrong magnetic order, or give one to a crystal that really has none."], "caution": "Some of these results are doubtful; see the notes after them.", "values": {"neel_temperature_K": null, "mean_field_temperature_K": null, "curie_weiss_temperature_K": 14, "model_keeps_the_order": false, "magnon_bandwidth_meV": null, "mean_spins_with_what_they_induce_μB": {"Cr1": 3.0, "Cr2": 3.0}, "chief_couplings": [{"pair": "Cr2–Cr2", "distance_Å": 3.05, "neighbours": 1, "spins": "opposed", "J_meV": -4.81}, {"pair": "Cr2–Cr2", "distance_Å": 4.69, "neighbours": 1, "spins": "opposed", "J_meV": -0.12}, {"pair": "Cr2–Cr2", "distance_Å": 4.72, "neighbours": 1, "spins": "parallel", "J_meV": -0.45}, {"pair": "Cr2–Cr2", "distance_Å": 5.04, "neighbours": 1, "spins": "parallel", "J_meV": 0.72}, {"pair": "Cr2–Cr2", "distance_Å": 5.48, "neighbours": 2, "spins": "parallel", "J_meV": -0.1}, {"pair": "Cr1–Cr2", "distance_Å": 3.53, "neighbours": 1, "spins": "parallel", "J_meV": 2.3}, {"pair": "Cr1–Cr2", "distance_Å": 3.58, "neighbours": 1, "spins": "parallel", "J_meV": 3.68}, {"pair": "Cr1–Cr2", "distance_Å": 3.69, "neighbours": 1, "spins": "opposed", "J_meV": 0.19}, {"pair": "Cr1–Cr2", "distance_Å": 5.52, "neighbours": 1, "spins": "opposed", "J_meV": 0.05}, {"pair": "Cr1–Cr2", "distance_Å": 5.57, "neighbours": 1, "spins": "parallel", "J_meV": -0.11}, {"pair": "Cr1–Cr2", "distance_Å": 5.77, "neighbours": 1, "spins": "opposed", "J_meV": -0.11}, {"pair": "Cr1–Cr1", "distance_Å": 4.7, "neighbours": 1, "spins": "parallel", "J_meV": -1.01}, {"pair": "Cr1–Cr1", "distance_Å": 4.98, "neighbours": 1, "spins": "parallel", "J_meV": 1.23}, {"pair": "Cr1–Cr1", "distance_Å": 5.48, "neighbours": 2, "spins": "parallel", "J_meV": -0.08}]}, "structure": {"cell": {"a": 5.475, "b": 6.374, "c": 9.131, "alpha": 72.42, "beta": 80.69, "gamma": 76.93}, "sites": [["Cr", "2i", 0.1963, 0.0893, 0.1959], ["Cr", "2i", 0.2955, 0.1621, 0.5667], ["P", "2i", 0.1575, 0.7115, 0.5298], ["P", "2i", 0.3422, 0.8466, 0.9071], ["O", "2i", 0.0695, 0.8181, 0.3628], ["O", "2i", 0.1025, 0.2411, 0.3759], ["O", "2i", 0.1437, 0.762, 0.8535], ["O", "2i", 0.2399, 0.9273, 0.0476], ["O", "2i", 0.2696, 0.4685, 0.5654], ["O", "2i", 0.353, 0.8455, 0.5457], ["O", "2i", 0.3976, 0.3077, 0.0767], ["O", "2i", 0.4325, 0.0465, 0.7641]], "relaxed_in": "r²SCAN+U (U = 1 eV on Cr)", "starting_structure": "a calculated one from the Alexandria database"}, "ground_state": {"method": "r²SCAN+U", "program": "dft", "energy_above_hull_meV_per_atom": 73, "magnetic_order": "antiferromagnetic"}, "notes_on_the_results": {"notes": ["They are fitted to E = −Σ J e·e over pairs of unit vectors, so a positive J favours parallel spins. There are 16 couplings, out to 5.8 Å, which take in those of longer bonds. Of the couplings, 2 are too small to tell from none, and taken as none. The fit misses the energies by 0.02 meV per spin, where those energies span 8.3 meV per spin.", "All of one atom's couplings add up to: Cr1 +5.82, Cr2 +10.7 meV. In such a sum each counts as positive where it favours this order. In the model, parallel spins lie 2.3 meV per spin above this order, with the structure held.", "Cooled in UppASD, the model ends in a spiral or canted state, 0.08 meV per spin below this order. That gain is 1.8% of the cooled state's energy. In that state the Cr1–Cr1 pairs at 4.70 Å that are parallel in this order have a mean cosine of −0.28, and the Cr1–Cr1 pairs at 4.98 Å that are parallel in this order have a mean cosine of +0.28.", "In a classical Monte Carlo (UppASD) the cooled state orders at 9.6 K, against 34 K in mean field. Since that state isn't the collinear order that was calculated, neither of its temperatures is given as a value.", "The remaining notes are on the crystal's structure and ground state.", "The crystal lies 73 meV per atom above another structure of this formula, a measured one (COD 1544344) in space group Imma."]}, "run_times": {"this_property": ["r²SCAN+U single point, 27 runs (spin-polarised): from 12 s (24 atoms, 36 k-points) to 37 s (48 atoms, 18 k-points) on 16 vCPUs, summing to 11 min.", "UppASD, classical Heisenberg Monte Carlo temperature scan with the model's ground state (8 spins and 44 couplings per cell, supercells of some thousands of spins): 35 s on 16 vCPUs (AMD EPYC).", "Together these used 3.0 vCPU-hours."]}}